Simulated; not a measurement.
{"formula": "BiMn2O5", "space_group": "Pbam", "property": "relaxed structure and ground state", "method": {"name": "BEEF-vdW", "program": "VASP 6.6.1", "in_general": "The crystal is relaxed with density functional theory in VASP, a plane-wave PAW code, using BEEF-vdW, a nonlocal van der Waals functional that was trained on molecules, solids and surfaces, with spin. DFT starts from a learned potential's guess (PET-MAD or PET-OMat) where that lies near the starting structure, and from the starting structure too where the guess goes far. A few collinear magnetic orders are tried wherever a moment survives, and the relaxation keeps the starting symmetry unless such an order lowers it. All this is at 0 K, for perfectly ordered crystals, without zero-point energy, spin–orbit coupling or a Hubbard U. VASP gives the energies, forces and stresses, and our own optimiser moves the atoms and the cell, with the stress corrected for the finite cutoff.", "caveats": ["Spin–orbit coupling, which is left out, may narrow or close this gap. In our tests on 266 insulators with bismuth, pooled over methods from PBE and r²SCAN to hybrids and G₀W₀, it took 0.45 eV off the gap in the median, and up to 1.7."]}, "caution": "Some of these results are doubtful; see the notes after them.", "values": {"volume_Å3_per_atom": 12.05, "density_g_per_cm3": 6.87, "formation_energy_eV_per_atom": -1.641, "band_gap_eV": 1.15, "least_direct_gap_eV": 1.16, "magnetic_order": "antiferromagnetic", "net_spin_moment_μB_per_formula_unit": 0.0, "largest_atomic_spin_moment_μB": 3.12}, "structure": {"cell": {"a": 7.672, "b": 8.653, "c": 5.807}, "sites": [["Bi", "4g", 0.1583, 0.3327, 0], ["Mn", "4e", 0, 0, 0.261], ["Mn", "4h", 0.0959, 0.648, 0.5], ["O", "4f", 0, 0.5, 0.2859], ["O", "4g", 0.1531, 0.0545, 0], ["O", "4h", 0.1449, 0.0721, 0.5], ["O", "8i", 0.1099, 0.7985, 0.2543]], "relaxed_in": "BEEF-vdW", "starting_structure": "a measured one from the Crystallography Open Database", "before_relaxation": {"space_group": "Pbam", "cell": {"a": 7.54, "b": 8.534, "c": 5.766}, "sites": [["Bi", "4g", 0.1597, 0.3357, 0], ["Mn", "4e", 0, 0, 0.262], ["Mn", "4h", 0.093, 0.646, 0.5], ["O", "4f", 0, 0.5, 0.281], ["O", "4g", 0.147, 0.075, 0], ["O", "4h", 0.147, 0.082, 0.5], ["O", "8i", 0.114, 0.824, 0.25]]}}, "measured": ["Measured at an unlisted temperature: a = 7.540 Å, b = 8.534 Å and c = 5.766 Å (Niizeki and Wachi, Zeitschrift für Kristallographie 127, 173, 1968; COD 9008146). The relaxed volume is 3.9% larger. In the measured cell, the relaxed fractional coordinates put every atom within 0.23 Å of its measured place."], "notes_on_the_results": {"notes": ["Relaxed BiMn₂O₅: space group Pbam, 32 atoms in the primitive cell, 12.05 Å³ per atom, 6.87 g/cm³", "Neighbours: Bi has 8 O at 2.33 to 2.78 Å. Mn1 has 6 O (2 at 1.88, 2 at 1.94 and 2 at 1.97 Å) [MnO₆ octahedron, angles 80 to 98°]. Mn2 has 5 O (4 at 1.93 and 1 at 2.09 Å) [MnO₅ square pyramid]. O1 and O2 have 2 Mn at 1.93 to 1.97 Å (100° apart) and 2 Bi at 2.40 to 2.52 Å. O3 has 3 Mn (2 at 1.88 and 1 at 2.09 Å). O4 has 2 Mn at 1.93 and 1.94 Å (125° apart) and 2 Bi at 2.33 and 2.78 Å. The shortest Mn–Mn distance is 2.78 Å, Bi–Mn 3.36 Å and Bi–Bi 3.78 Å.", "DFT ends in this structure both from the starting structure and from a learned potential's guess.", "Formation energy: −1.641 eV per atom, from rhombohedral Bi (space group R-3m), α-Mn (space group I-43m, taken as ferrimagnetic, unlike the real metal) and O₂ molecules.", "Magnetism: antiferromagnetic, with no net moment. Spins are parallel out to 2.78 Å, and opposed in all of the Mn2–Mn2 pairs at 2.95 Å and in all of the Mn1–Mn1 pairs at 3.03 Å. The moments within atomic spheres, whose radii are about 0.4 of each atom's shortest bond and so grow with it, are Mn1 ±2.36; Mn2 ±3.12 and ±3.10 μB.", "This is the lowest state found from 30 collinear starts. On the structure relaxed from parallel spins, rougher runs with fewer k-points give the states these energies in meV per Mn, by the share of pairs that are opposed: this order (none of Mn1–Mn1 at 2.81 Å, all of Mn2–Mn2 at 2.97 Å, all of Mn1–Mn1 at 3.04 Å and all of Mn1–Mn2 at 3.66 Å), −26; all of Mn1–Mn1 at 2.81 Å, all of Mn2–Mn2 at 2.97 Å, none of Mn1–Mn1 at 3.04 Å, half of Mn1–Mn2 at 3.66 Å and all of Mn2–Mn2 at 4.22 Å, −25; all of Mn1–Mn1 at 2.81 Å, all of Mn2–Mn2 at 2.97 Å, none of Mn1–Mn1 at 3.04 Å, half of Mn1–Mn2 at 3.66 Å and none of Mn2–Mn2 at 4.22 Å, −25; parallel, 0. With each relaxed and with the full k-points, this state lies 34 meV per Mn below parallel spins. The list leaves out further states, from −24 up.", "This order shifts atoms by up to 0.01 Å, which is averaged out in the structure above.", "Band gap (BEEF-vdW): 1.15 eV, indirect. The least direct gap is 1.16 eV. That is in the zone of the magnetic cell, which is twice as large as the crystal's primitive cell and folds its bands. Spin–orbit coupling, which is left out, may narrow or close this gap. In our tests on 266 insulators with bismuth, pooled over methods from PBE and r²SCAN to hybrids and G₀W₀, it took 0.45 eV off the gap in the median, and up to 1.7."]}, "run_times": {"this_calculation": ["The learned potential PET-OMat, first guess at the structure, which DFT may not use (32 atoms): 13 s on 4 vCPUs (AMD EPYC).", "VASP, BEEF-vdW single point, 43 runs (spin-polarised): from 2.5 min (32 atoms, 24 k-points, light settings) to 56 min (64 atoms, 32 k-points) on 32 vCPUs, summing to 9.0 h.", "The learned potential PET-OMat, finite-difference Hessian to precondition DFT's relaxation, 7 runs: from 11 s (32 atoms) to 24 s (64 atoms) on 4 vCPUs (AMD EPYC), summing to 2.2 min.", "VASP, BEEF-vdW relaxation, 7 runs (spin-polarised): from 21 min (32 atoms, 24 k-points, 4 steps) to 91 min (64 atoms, 8 k-points, 5 steps) on 32 vCPUs, summing to 6.1 h.", "VASP, BEEF-vdW single point with band energies (64 atoms, 32 k-points, bands at 71 k-points, spin-polarised): 4.3 h on 32 vCPUs (Intel Xeon).", "Together these used 623 vCPU-hours."]}}